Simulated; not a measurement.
{"formula": "LiNpF6", "space_group": "Fm-3m", "property": "refractive index and optical absorption", "method": {"name": "r²SCAN by independent particles, moved to HSE06's gap, without excitons, local fields, phonons or spin–orbit coupling", "program": "dft", "known_error": "We have no test on magnets, and in our tests on 54 other crystals with direct gaps over 1.2 eV, it missed the refractive index measured below the gap by 3% on average."}, "notes": ["Spin–orbit coupling, which is left out, splits a partly filled f shell, and may change the gap and this spectrum markedly.", "The onsets share the error of HSE06's gap. We have no test on such magnets, and in our tests on four magnetic dioxides of actinides HSE06 missed the measured gap by 0.3 eV on average.", "The remaining notes are on the crystal's structure and ground state.", "A partly filled 5f shell has several states in r²SCAN, and a calculation can end in one that is up to 0.1 eV per atom above the lowest, with another gap and another ranking of the magnetic orders.", "The ground state's moments on neptunium are the spins alone, without the orbital moments that spin–orbit coupling brings. The real moments on neptunium, and their order, may be quite different, or they may vanish.", "r²SCAN puts the filled 5f levels of neptunium too high and the empty ones too low, so the real gap may be much wider than r²SCAN's, as it was by 1.5 to 2 eV in our tests of three dioxides.", "With spin–orbit coupling a gap in r²SCAN is usually too narrow, so it needn't be nearer the real one than the gap without.", "r²SCAN can choose the wrong magnetic order, or give one to a crystal that really has none."], "caution": "Some of these results are doubtful; see the notes after them.", "values": {"refractive_index_at_long_wavelengths": 1.48, "electronic_permittivity": 2.19, "refractive_index_at_589_nm": 1.49, "abbe_number": 47, "onset_of_direct_absorption_at_1_per_μm_eV": 3.92, "onset_above_band_gap_eV": 0.48, "onset_of_direct_absorption_at_10_per_μm_eV": 6.29, "direct_absorption_at_589_nm_per_μm": 0, "efficiency_of_an_ideal_solar_cell_0.5_μm_thick_by_direct_absorption_percent": 0.3}, "structure": {"cell": {"a": 8.164}, "sites": [["Li", "4a", 0, 0, 0], ["Np", "4b", 0.5, 0.5, 0.5], ["F", "24e", 0.2469, 0, 0]], "relaxed_in": "r²SCAN", "starting_structure": "a calculated one, made by putting other elements into a structure from the Materials Project or the Crystallography Open Database and relaxing it with the learned potential PET-OMat"}, "ground_state": {"method": "r²SCAN", "program": "dft", "energy_above_hull_meV_per_atom": 0, "magnetic_order": "ferromagnetic", "kind_of_order_is_decided_in_this_method": false}, "notes_on_the_results": {"notes": ["Every transition is moved up by 2.18 eV, which makes the least direct gap 3.44 eV, as in HSE06. That is also its band gap.", "The transition across r²SCAN's least direct gap, at L, is forbidden or nearly so: its Kane energy 2|p|²/m is under 0.01 eV. No transition at that point up to 3.0 eV higher has a mean Kane energy of 1 eV.", "Direct absorption that is under 1 per μm, but can still matter in a thick piece, begins at the least direct gap of 3.44 eV.", "Some polarisation reaches 1 per μm at 3.52 eV, and each has done so by 3.86 eV. But they don't all reach it at once until 6.26 eV.", "Up to 10 eV, the mean ε₂, smoothed by 0.1 eV, has peaks of 1.2 at 7.0 eV, 2.4 at 8.2 eV and 2.5 at 9.4 eV.", "The shift exceeds the gap that it corrects, so the strength of the absorption near the edge is uncertain. Where that absorption is strong, the index is uncertain too, even at long wavelengths. In a magnet one shift for all transitions is crude, and those within an ion's own shell, which colour many such crystals, are missing. Its magnetic order, with its orbitals, has less symmetry than the given structure, and so adds to any difference between polarisations. Domains, or warmth, would average that part out. With Np, spin–orbit coupling could lower the edge by anything from almost nothing to about 1.2 eV, and no value from this spectrum is corrected for that. If p, d or f levels of Np form a band edge, spin–orbit coupling mixes them, which can brighten a weak or forbidden transition, though not one that parity forbids, and can shrink the spread between polarisations. r²SCAN misplaces the f levels of Np, so the transitions from or to them are unreliable.", "The remaining notes are on the crystal's structure and ground state.", "The magnetic order is undecided, since the lowest states are too close to rank with confidence.", "A distortion to a lower symmetry strains the crystal by up to 1.4% and shifts atoms by up to 0.02 Å, which is averaged out in the structure that is given."]}, "run_times": {"this_property": ["HSE06 single point, 2 runs (8 atoms, 4×4×4 k-mesh, spin-polarised): 44 s to 1.8 min each on 16 vCPUs (Intel Xeon).", "PBEsol+U single point, 2 runs (8 atoms, 16 k-points, spin-polarised): 3 to 5 s each on 4 vCPUs (Intel Xeon).", "PBEsol+U search for the lowest filling of the orbitals (8 atoms, 16 k-points, spin-polarised, light settings): 25 s on 4 vCPUs (Intel Xeon).", "r²SCAN single point with independent-particle optics, 2 runs (8 atoms, 7×7×7 k-mesh, spin-polarised): 47 s (1 k-point for the optics, 24 empty bands) and 20 min (40 empty bands, k·p interpolation between the k-points) on 4 vCPUs (Intel Xeon).", "Together these used 2.1 vCPU-hours."]}}